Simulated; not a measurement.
{"series": "Scattering at Ru(0001), with roughness on the atoms' scale", "what_changes": "the roughness", "about": "These values are gathered from the members' own records, and the series may have further members that aren't given here. A pair of members is compared in the methods that have both. The methods disagree on it if two put it in opposite orders, each by more than any stated margin, and it's otherwise too close to tell if one is within that margin. Signs are counted likewise. A percentage is null where the mean size is within the margin. Agreement between methods doesn't show that they're right.", "quantities": [{"quantity": "drift_lost", "methods_and_checks": ["Plane-wave PAW DFT in the DFT code gave the probabilities with which the face reflects each Bloch state at the Fermi level of a half-infinite crystal into each other one. Boltzmann's equation then gave what that costs a current along the face, with the crystal's own band velocities and one mean free path for all states. Nothing is fitted. Structures were relaxed in r²SCAN (with rVV10 under a sheet), in cells about 1 nm wide, but for steps and ordered layers. A learned potential first relaxed any defects and roughness, and annealed or melted any cover that was laid at random, which may have ordered. All methods share those structures. Faces and their endings were chosen by their geometry, and not by their energies. drift_lost is 0 for a face that keeps every electron's velocity along it, and 1 for a diffuse one, and it passes 1 where electrons are turned back. One minus it is the specularity that gives a thick film the same resistivity under Fuchs' boundary condition on this crystal's own Fermi surface. That isn't the one that the free-electron formula would fit, nor the share that keeps its wavevector. The added resistivity times the thickness is for one such face on a film that is much thicker than the mean free path, and doesn't depend on that path. Both are means over the current's directions in the face, unless one is named. A point defect's cross-section is the rise in drift_lost over the flat bare face's, times the area for each defect. The atoms are frozen. Left out are roughness on scales beyond the cell, any conduction by surface states or by a covering layer itself, collisions while an electron lingers at the face, and a thin film's own quantised bands. This method missed its lab check. The main method differed from 14 measured rises in resistivity of thin single-crystal films, of 6 elemental metals, by a factor of 1.8 on average (all too low), with a guessed roughness or cover and the other face diffuse. In the one magnet it was over fourfold too low. It differed from 12 measured effects of covering or roughening a face by a factor of 2.0 on average, and on differences between one metal's covers did hardly better than predicting none. Nearly all of those measurements are from one laboratory. No compound has a firm check. Earlier calculations of scattering at faces missed too. For adsorbates in eight small cells, a cutoff of 570 eV, a thicker slab and a denser self-consistent mesh each moved drift_lost by at most 1.5%, four times the summed k-points by at most 3% (but one bare face's by 7%), and a deeper and finer relaxation by at most 6%. Cells 1.5 times as wide moved it by at most 3% for four rough faces and by +13% for an oxidised one, and raised four lone adsorbates' cross-sections by 0 to 23%. A smearing of 0.2 eV can itself change a face's reflections. Quantum wave packets, in tight-binding models fitted to DFT, were run on wide unrelaxed films 4 to 10 nm thick, with a lifetime of 15 fs. Their rise over the bulk's resistivity was the following multiple of this model's for the same finite film: 1.07 to 1.4 for rough Cu(111) and Cu(100), 1.4 to 1.6 for rough Rh(111), 1.6 to 2.4 for rough Mo(100), 0.8 to 0.9 for flat Cu(111), 1.2 to 1.3 for flat Rh(111), and 1.6 to 1.9 for flat Mo(100). On flat Cu(100) they gave a rise of 2 to 4%, where this model gives under 0.5%."], "members": [{"member": "flat and bare", "r²SCAN": 0.035, "PBEsol": 0.034, "LAK": 0.035}, {"member": "a quarter of a further layer, on random sites", "note": "A whole layer of the conductor is 2.13 Å thick.", "r²SCAN": 0.705, "PBEsol": 0.709, "LAK": 0.698}, {"member": "half of a further layer, on random sites", "note": "A whole layer of the conductor is 2.13 Å thick.", "r²SCAN": 0.782, "PBEsol": 0.788, "LAK": 0.771}, {"member": "three quarters of a further layer, on random sites", "note": "A whole layer of the conductor is 2.13 Å thick.", "r²SCAN": 0.736, "PBEsol": 0.741, "LAK": 0.727}, {"member": "about half of a further layer, on the sites nearest to one point", "note": "It has one in each 101 Å². A whole layer of the conductor is 2.13 Å thick.", "r²SCAN": 0.713, "PBEsol": 0.719, "LAK": 0.699}, {"member": "about one further layer's atoms, heaped two layers high about one point", "note": "It has one in each 101 Å². A whole layer of the conductor is 2.13 Å thick.", "r²SCAN": 0.842, "PBEsol": 0.847, "LAK": 0.836}, {"member": "half of a further layer, as a strip between two straight steps", "note": "A whole layer of the conductor is 2.13 Å thick. Its steps are about 14.1 Å apart.", "r²SCAN": 0.452, "PBEsol": 0.449, "LAK": 0.453}], "agreement": {"margin": 0.02, "all methods": {"on_each_member's_sign": {"agree": 7, "disagree": 0}, "on_each_pair's_order": {"agree": 20, "disagree": 0, "too_close_to_tell": 1}}, "PBEsol against r²SCAN": {"on_each_member's_sign": {"agree": 7, "disagree": 0}, "on_each_pair's_order": {"agree": 20, "disagree": 0, "too_close_to_tell": 1}, "mean_difference": 0.00314, "mean_absolute_difference_as_percent_of_the_mean_size": 0.7, "mean_absolute_difference_in_changes_between_members_as_percent_of_their_mean_size": 1.3}, "LAK against r²SCAN": {"on_each_member's_sign": {"agree": 7, "disagree": 0}, "on_each_pair's_order": {"agree": 20, "disagree": 0, "too_close_to_tell": 1}, "mean_difference": -0.00657, "mean_absolute_difference_as_percent_of_the_mean_size": 1.1, "mean_absolute_difference_in_changes_between_members_as_percent_of_their_mean_size": 2.2}}}]}